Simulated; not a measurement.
{"formula": "CsCuF3", "space_group": "I4/mcm", "property": "relaxed structure and formation energy", "method": {"name": "r²SCAN+U (U = 3 eV on Cu)", "program": "dft", "known_error": "On oxides, oxysalts and halides of mono- and divalent Cu in our tests, each left out of the fit of its elements' energies, it missed measured formation enthalpies by 0.02 eV per atom on average. Its competing phases and elements may have used any of our builds. Put on one zero, their energies agreed within 0.13 meV per atom in nine of ten, but about one magnetic run in fifty ended in another state."}, "notes": ["A learned potential took the relaxation's first steps, and DFT finished it. No distortion of lower symmetry was looked for, except any that an order of spins or orbitals brings, so the crystal may be unstable against one.", "The hull is built from a list of measured and predicted phases of these elements, in the same method. Most of those were relaxed by a learned potential and then loosely by DFT, which in a few left the potential's cell as it was.", "The energies of the metals with a U, and of O₂, F₂ and Cl₂, each have a shift that is fitted to measured formation enthalpies.", "A label such as F1 counts that element's sites, in the structure's order.", "The formation energy is relative to bcc Cs, Cu's fitted energy and F₂'s fitted energy.", "Its gap is called direct or indirect in the zone of the magnetic cell, which is twice as large as the crystal's primitive cell and folds its bands.", "In our tests on five chlorides and bromides, the gap in r²SCAN with a U was up to 1.5 eV too narrow. We have tested no fluoride, whose gap may be several eV too narrow.", "r²SCAN+U can choose the wrong magnetic order, or give one to a crystal that really has none."], "caution": "Some of these results are doubtful; see the notes after them.", "structure": {"cell": {"a": 6.396, "c": 7.922}, "sites": [["Cs", "4a", 0, 0, 0.25], ["Cu", "4d", 0, 0.5, 0], ["F", "4b", 0, 0.5, 0.25], ["F", "8h", 0.2057, 0.7057, 0]], "relaxed_in": "r²SCAN+U (U = 3 eV on Cu)", "before_relaxation": {"source": "a calculated one, made by putting other elements into a structure from the Materials Project or the Crystallography Open Database and relaxing it with the learned potential PET-OMat", "space_group": "I4/mcm", "cell": {"a": 6.672, "c": 7.941}, "sites": [["Cs", "4a", 0, 0, 0.25], ["Cu", "4d", 0, 0.5, 0], ["F", "4b", 0, 0.5, 0.25], ["F", "8h", 0.1973, 0.6973, 0]]}}, "values": {"formation_energy_eV_per_atom": -2.375, "energy_above_hull_meV_per_atom": 4, "band_gap_eV": 3.11, "gap_is_direct": true, "least_direct_gap_eV": 3.11, "density_g_per_cm3": 5.19, "volume_Å3_per_atom": 16.21, "magnetic_order": "antiferromagnetic", "kind_of_order_is_decided_in_this_method": true, "net_moment_μB_per_formula_unit": 0.0, "dimensions_of_bonding": 3, "is_polar": false, "nearest_neighbours_Å": {"Cu–F": 1.86, "Cs–F": 3.03}, "neighbours": {"Cs": "12 F (8 at 3.03 and 4 at 3.20 Å) [distorted CsF₁₂ cuboctahedron]", "Cu": "6 F (2 at 1.86, 2 at 1.98 and 2 at 2.66 Å) [CuF₄ square]", "F1": "2 Cu at 1.98 Å (180° apart) and 4 Cs at 3.20 Å", "F2": "2 Cu at 1.86 and 2.66 Å (180° apart) and 4 Cs at 3.03 Å"}, "shortest_distances_of_other_pairs_Å": {"Cs–Cu": 3.76, "Cs–Cs": 3.96, "Cu–Cu": 3.96}, "lowest_mixture_of_other_formulas": [{"formula": "Cs7Cu6F19", "space_group": "P2_1/c", "share_of_atoms": 0.8, "formation_energy_eV_per_atom": -2.425, "structure_is_from": "the Materials Project"}, {"formula": "CsCu2F5", "space_group": "P2_1/c", "share_of_atoms": 0.2, "formation_energy_eV_per_atom": -2.2}], "energy_above_that_mixture_meV_per_atom": 4}, "notes_on_the_results": {"notes": ["Through its 6 F, Cu shares corners with 6 Cu (Cu–F–Cu 180°). That count leaves out Cs.", "Another structure of this formula, one built by analogy with a form of KCuF₃, in space group P4/mbm, lies 1 meV per atom above the crystal, which counts as a tie, and has nearly the same volume.", "The relaxed crystal is itself among the listed phases, one built by analogy with a form of RbCuF₃.", "Occupations of the d shells' natural orbitals, out of 1 for each spin, with U = 3 eV on Cu: Cu, majority 1.00 × 2, 0.99 × 2, 0.98 and minority 1.00 × 2, 0.99, 0.98, 0.25.", "The electrons with a U may settle in several states, and this is the lowest that a search found in this cell."]}, "run_times": {"relaxation_and_ground_state": ["r²SCAN+U single point, 15 runs: from 6 s (10 atoms, 75 k-points, light settings) to 48 s (20 atoms, 108 k-points, spin-polarised) on 4 vCPUs, summing to 4.3 min.", "r²SCAN+U search for the lowest filling of the orbitals, 2 runs (spin-polarised, light settings): 13 s (10 atoms, 16 k-points) and 16 s (20 atoms, 8 k-points) on 4 vCPUs (Intel Xeon).", "r²SCAN+U relaxation (10 atoms, 75 k-points, spin-polarised, 6 steps): 22 s on 4 vCPUs (Intel Xeon).", "r²SCAN+U relaxation (20 atoms, 36 k-points, spin-polarised, 5 steps): 10 s on 16 vCPUs (Intel Xeon).", "r²SCAN+U single point with band energies, 3 runs (20 atoms, 108 k-points, spin-polarised): from 17 s (bands at 9 k-points) to 23 s (bands at 44 k-points) on 16 vCPUs (Intel Xeon), summing to 60 s.", "Together these used 39 vCPU-minutes."]}}